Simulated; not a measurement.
{"formula": "Gd3RuO7", "space_group": "Cmc2_1", "property": "vacancy", "of": {"defect": "Ru vacancy", "charge": 0}, "method": {"name": "r²SCAN supercell, relaxed in a fixed cell", "program": "dft", "known_error": "In 25 pure metals the vacancy's energy was 0.3 eV from the measured one on average and up to 1.1 eV off, and five vacancies other than O's in compounds with a gap were 0.2 to 1.1 eV too low; no alloy or metallic compound was checked, and of magnetic compounds only two oxides, whose O vacancies were 0.3 and 0.9 eV too high."}, "notes": ["It is in a ferrimagnetic supercell of 88 atoms that repeats every 10.4 Å.", "In the compound the chemical potential of Ru is at most its element's, and wherever it is lower, the vacancy costs less by as much.", "Only the neutral defect was calculated, though in a crystal with a gap a charged one may cost less.", "The remaining notes are on the crystal's structure and ground state.", "r²SCAN can choose the wrong magnetic order, or give one to a crystal that really has none."], "caution": "Some of these results are doubtful; see the notes after them.", "structure": {"cell": {"a": 10.626, "b": 7.397, "c": 7.38}, "sites": [["Gd", "4a", 0, 0.0333, 0], ["Gd", "8b", 0.2247, 0.2984, 0.2572], ["Ru", "4a", 0, 0.4988, 0.5088], ["O", "4a", 0, 0.416, 0.2586], ["O", "8b", 0.1255, 0.3063, 0.9695], ["O", "8b", 0.1304, 0.3254, 0.5485], ["O", "8b", 0.1327, 0.0243, 0.2569]], "relaxed_in": "r²SCAN", "starting_structure": "a calculated one from the Materials Project"}, "values": {"formation_energy_with_its_atom_put_in_its_element_eV": 7.96, "the_same_with_no_atom_moved_eV": 11.08, "element_as": "hcp Ru (space group P6_3/mmc)", "change_of_net_moment_muB": 0.0}, "ground_state": {"method": "r²SCAN", "program": "dft", "energy_above_hull_meV_per_atom": 0, "magnetic_order": "ferrimagnetic", "kind_of_order_is_decided_in_this_method": false}, "notes_on_the_results": {"notes": ["A magnetic order or a slight distortion makes its Ru atoms unlike, and this is the cheapest that was calculated.", "Relaxing moves the nearest atoms: 6 O by between 0.16 Å inwards and 0.44 Å outwards. That counts only the distance from the site, and the whole move is up to 0.91 Å. The distances that shorten by 0.4 Å or more, to under 3.6 Å, are 1 Gd–O from 3.01 to 2.24 Å, 3 Gd–O from 3.01 to 2.46 Å, 1 O–O from 2.78 to 1.33 Å, 1 Gd–O from 3.33 to 2.65 Å, 1 Gd–O from 3.48 to 2.68 Å, 1 Gd–O from 3.48 to 2.81 Å and 5 more, which may include new bonds.", "The crystal's gap in r²SCAN is 0.93 eV, and the vacancy leaves 2.0 empty states in it, about 0.3 eV above the valence band.", "Many real oxides, nitrides and halides trap a hole on one or two anions beside a cation's vacancy, and a functional without exact exchange tends to spread it. So such a vacancy's empty levels may lie much deeper in the gap, and nothing here shows that it is a shallow acceptor.", "The vacancy is set against the supercell relaxed without it, which lies 0.05 eV above the undistorted crystal. A learned potential (PET-OMat) gave DFT its first guesses. It also pushed the atoms around this vacancy to look for other minima, and the lowest that it reached in that way led DFT to the form that counts. Such a search can miss a still lower one. 12 further starting structures for DFT had a new bond or two between the vacancy's anions. Those gave no clearly lower form. Also relaxed: another Ru from a pushed guess, at the same energy (its largest move is O's 1.00 Å and its shortest new contact is O–O at 1.33 Å); Ru from its first guess, 1.04 eV higher (its largest move is O's 0.70 Å and its shortest new contact is Gd–O at 2.24 Å); Ru from the undistorted crystal, 1.09 eV higher (its largest move is O's 0.68 Å and its shortest new contact is Gd–O at 2.24 Å); another Ru from the undistorted crystal, 1.10 eV higher; another Ru from its first guess, 1.16 eV higher; another Ru from a starting structure with bonded anions, 1.30 eV higher; another Ru from a starting structure with bonded anions, 1.34 eV higher; Ru from a starting structure with bonded anions, 1.50 eV higher; another Ru from a starting structure with bonded anions, 1.52 eV higher; Ru from a starting structure with bonded anions, 1.53 eV higher; Ru from a starting structure with bonded anions, 1.68 eV higher; another Ru from a starting structure with bonded anions, 1.68 eV higher; and 2 more.", "The remaining notes are on the crystal's structure and ground state.", "The crystal's relaxation began in space group Cmcm with 22 atoms in the primitive cell, and didn't keep that symmetry.", "The magnetic order is undecided, since the lowest states are too close to rank with confidence.", "Without a U, the gap in r²SCAN of a compound with moments on an open d shell can be several times too narrow.", "The ground state leaves out spin–orbit coupling, which is strong on Ru, and can change or remove the moments, and with them the order and any gap."]}, "run_times": {"this_property": ["The learned potential PET-OMat, relaxations of a supercell with a vacancy (87 atoms, 2 defect positions): 1.9 min on 16 vCPUs (AMD EPYC).", "r²SCAN relaxation in a fixed cell, 19 runs (12 k-points, spin-polarised): from 3.9 min (88 atoms, 6 steps) to 28 min (87 atoms, 42 steps) on 16 vCPUs (AMD EPYC), summing to 3.9 h.", "r²SCAN single point, 14 runs (spin-polarised): from 28 s (22 atoms, 48 k-points) to 8.1 min (87 atoms, 45 k-points) on 16 vCPUs, summing to 49 min.", "Together these used 76 vCPU-hours.", "Its runs, timed or not, include those on the perfect crystal, but not any shared ones behind its element's energy."]}}